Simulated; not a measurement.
{"formula": "CsGdSiS4", "space_group": "P2_12_12_1", "property": "piezoelectric response", "method": {"name": "r²SCAN+rVV10, from the Berry phases and stresses of strained cells, the Born charges and the vibrations at Γ, at 0 K, with those charges from Berry phases, and with the electronic permittivity in HSE06, in its magnetic order", "program": "dft", "known_error": "In our tests of r²SCAN on three crystals like wurtzite, d₃₃ was 2 to 20% from the measured one, and a soft crystal's coefficients, or those whose electrons' and atoms' parts largely cancel, can be much further off; none of those tests was on a magnet."}, "notes": ["The coefficients are the independent ones of one domain, in Voigt's notation, with x along a and y in the plane of a and b. e is for a held strain, and d for a free crystal. Both change sign in the inverted crystal.", "The remaining notes are on the crystal's structure and ground state.", "The gap in r²SCAN+rVV10 is typically 20 to 30% too narrow, by our tests.", "r²SCAN+rVV10 can choose the wrong magnetic order, or give one to a crystal that really has none."], "caution": "Some of these results are doubtful; see the notes after them.", "values": {"largest_longitudinal_e_C_per_m2": 0.01, "largest_longitudinal_d_pC_per_N": 0.1, "largest_shear_d_pC_per_N": 2.6, "size_of_hydrostatic_d_pC_per_N": 0.0, "largest_longitudinal_g_mV_m_per_N": 0.8, "largest_thickness_coupling_k2_percent": 0.0, "largest_shear_thickness_coupling_k2_percent": 0.0, "largest_clamped_film_e31f_C_per_m2": 0.04, "largest_harvesting_figure_GPa": 0.02, "e_C_per_m2": {"e14": 0.0, "e25": 0.02, "e36": -0.04}, "d_pC_per_N": {"d14": 0.0, "d25": 2.6, "d36": -2.2}, "elastic_constants_GPa": {"C11": 52.3, "C12": 15.6, "C13": 11.6, "C22": 70.0, "C23": 11.6, "C33": 50.1, "C44": 12.0, "C55": 7.6, "C66": 16.4}}, "structure": {"cell": {"a": 6.348, "b": 6.689, "c": 17.59}, "sites": [["Cs", "4a", -0.0025, 0.01, 0.032], ["Gd", "4a", 0.2076, 0.5178, 0.7279], ["Si", "4a", 0.2106, 0.0193, 0.3343], ["S", "4a", 0.0531, 0.515, 0.0939], ["S", "4a", 0.0682, 0.748, 0.8553], ["S", "4a", 0.1052, 0.2457, 0.8465], ["S", "4a", 0.1134, 0.0696, 0.2205]], "relaxed_in": "r²SCAN+rVV10", "starting_structure": "a measured one from the Crystallography Open Database"}, "ground_state": {"method": "r²SCAN+rVV10", "program": "dft", "energy_above_hull_meV_per_atom": 0, "magnetic_order": "antiferromagnetic", "kind_of_order_is_decided_in_this_method": false}, "notes_on_the_results": {"notes": ["Those differ slightly, which adds to the error of any difference between the runs, and can by itself fail a check.", "Perturbation theory here doesn't take r²SCAN with spin, so the electronic permittivity, on which k² and g rest in part, is HSE06's. The field's k-mesh was a little too coarse. So HSE06's response is corrected by half of the change that PBEsol shows from that mesh to a converged one, since HSE06's electronic permittivity changed by about that share in our tests. Uncorrected, the mean electronic permittivity is 4.20. In our tests HSE06's electronic permittivity was 5% below the measured one in MnO, and 7 to 25% below PBEsol+U's in four oxides.", "The longitudinal e is largest in size along (x, y, z) = (0.58, 0.58, 0.58), at −0.01 C/m². Of that, −0.01 comes from the electrons with the atoms held, and 0.00 from the atoms' shifts.", "A plate's most nearly longitudinal thickness vibration has a coupling k² of under 0.1%, however the plate is cut. A shear thickness vibration's k² is under 0.1% in any cut.", "In a film that its substrate holds in the plane, the transverse coefficient e₃₁,f, which is the charge on its faces for a stretch in the plane, is up to 0.04 C/m² in size, with the film's normal along (x, y, z) = (0.25, 0.25, 0.94). The harvesting figure e₃₁,f²/ε is under 0.1 GPa.", "In size, the largest longitudinal d is 0.1 pC/N, along (x, y, z) = (0.58, 0.58, 0.58). The largest voltage coefficient g of a plate with electrodes on its faces, which is d over the free crystal's permittivity, both along its normal, is 0.8 mV m/N, along (x, y, z) = (0.54, 0.54, 0.64). The largest shear coefficient of any cut is 2.6 pC/N in size, with the field along b, and the shear in the plane normal to the field. The crystal isn't polar, so an equal pressure on all sides gives no polarisation.", "No total e here reaches 0.1 C/m², and two programs' values can differ by 0.02 C/m², so e and the figures that follow from it are rough.", "For comparison, the crystal was relaxed again and calculated wholly in PBEsol, without dispersion forces. Its volume there is 1.1% smaller. Its gap on the k-mesh is then 1.89 eV. That gives a largest longitudinal e of 0.00 C/m² and d of 0.2 pC/N. That relaxation, and any run in PBEsol with phonons or Berry phases, count in this record's times, but not in its values.", "The remaining notes are on the crystal's structure and ground state.", "Learned potentials relaxed some other structures of this formula and put them higher, and DFT didn't calculate them, so one may still be lower.", "The magnetic order is undecided, since the lowest states are too close to rank with confidence.", "The gap depends on the order: in r²SCAN+rVV10 and on the same k-points, another state, with a net moment of 3.5 μB per formula unit, has a gap that is 0.07 eV narrower."]}, "run_times": {"this_property": ["r²SCAN+rVV10 finite-difference Γ-point phonons with their ground state (28 atoms, 12 k-points, spin-polarised): 20 min on 16 vCPUs (AMD EPYC).", "r²SCAN+rVV10 single point with Berry-phase polarisation, 50 runs (28 atoms, 32 k-points, spin-polarised): 28 to 55 s each on 16 vCPUs, summing to 34 min.", "HSE06 single point (28 atoms, 9 k-points, spin-polarised): 93 s on 16 vCPUs (AMD EPYC).", "HSE06 DFPT permittivity and Born charges with their ground state (28 atoms, 9 k-points, spin-polarised): 41 min on 32 vCPUs (AMD EPYC).", "PBEsol single point (28 atoms, 12 k-points, spin-polarised): 38 s on 4 vCPUs (AMD EPYC).", "PBEsol single point, 2 runs (28 atoms, 60 k-points, spin-polarised): 36 to 41 s each on 16 vCPUs (AMD EPYC).", "PBEsol single point with band energies, 5 runs (28 atoms, 60 k-points, spin-polarised): from 51 s (bands at 10 k-points) to 76 s (bands at 46 k-points) on 16 vCPUs (AMD EPYC), summing to 5.2 min.", "PBEsol DFPT permittivity and Born charges with their ground state (28 atoms, 9 k-points, spin-polarised): 3.0 min on 16 vCPUs (AMD EPYC).", "PBEsol DFPT permittivity and Born charges with their ground state (28 atoms, 24 k-points, further k-points of its own for the field's response, spin-polarised): 3.9 min on 16 vCPUs (AMD EPYC).", "PBEsol relaxation (28 atoms, 12 k-points, spin-polarised, 6 steps): 29 s on 16 vCPUs (AMD EPYC).", "PBEsol DFPT Γ-point phonons, permittivity and Born charges with their ground state (28 atoms, 24 k-points, further k-points of its own for the field's response, spin-polarised): 14 min on 16 vCPUs (AMD EPYC).", "PBEsol single point with Berry-phase polarisation, 7 runs (28 atoms, 60 k-points, spin-polarised): 50 to 63 s each on 16 vCPUs (AMD EPYC), summing to 6.5 min.", "Together these used 46 vCPU-hours."]}}